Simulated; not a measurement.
{"formula": "SrHoCuS3", "space_group": "Cmcm", "property": "effective masses", "method": {"name": "r²SCAN without spin–orbit coupling or phonons, as the bare bands' conductivity masses, averaged over each edge's carriers at 300 K", "program": "Our DFT code and BoltzTraP2 26.3.1", "known_error": "We have no test with 4f electrons in the core, and in our tests against HSE06 with spin–orbit coupling, r²SCAN's mean masses were 8% off for the electrons of 12 semiconductors and 13% off for the holes of nine, which were mostly too light."}, "notes": ["A carrier's mass is the harmonic mean over directions.", "The distance to the next band is the least at one k-point, among the states within 0.1 eV of the edge.", "Real 4f levels, which are left out, can lie within the gap, and then take the place of a band edge.", "Coordinates of k are in the reciprocal axes of the conventional cell.", "The remaining notes are on the crystal's structure and ground state.", "Ho is calculated as trivalent, with its 4f electrons held in the core, so their moment and levels are left out. Its PAW file is pslibrary's, regenerated with an added f projector that was set by agreement with VASP.", "r²SCAN puts Cu's and Ag's filled d levels too high, so such a compound's gap is typically 0.6 to 1.1 eV too narrow, and can close."], "structure": {"cell": {"a": 3.92, "b": 13.002, "c": 10.147}, "sites": [["Sr", "4c", 0, 0.2516, 0.25], ["Ho", "4a", 0, 0, 0], ["Cu", "4c", 0, 0.5276, 0.25], ["S", "4c", 0, 0.9247, 0.25], ["S", "8f", 0, 0.3643, 0.5686]], "relaxed_in": "r²SCAN", "starting_structure": "a calculated one, made by putting other elements into a structure from the Materials Project or the Crystallography Open Database and relaxing it with the learned potential PET-OMat"}, "values": {"electron_mass_mₑ": 0.62, "electron_masses_by_direction_mₑ": {"along a": 0.37, "along b": 0.88, "along c": 0.99}, "electron_density_of_states_mass_mₑ": 0.68, "effective_density_of_conduction_states_at_300_K_per_cm3": 1.4e+19, "conduction_bottom_at": "zone-boundary point k = (0, 1, 0)", "distance_to_the_next_conduction_band_eV": 0.47, "hole_mass_mₑ": 1.1, "hole_masses_by_direction_mₑ": {"along a": 0.59, "along c": 1.4, "along b": 2.4}, "hole_density_of_states_mass_mₑ": 1.2, "effective_density_of_valence_states_at_300_K_per_cm3": 3.4e+19, "valence_top_at": "Γ", "distance_to_the_next_valence_band_eV": 0.0}, "ground_state": {"method": "r²SCAN", "program": "our DFT code", "energy_above_hull_meV_per_atom": 0, "magnetic_order_without_4f_moments": "none"}, "run_times": {"this_property": ["Our DFT code, r²SCAN single point with band energies, 2 runs (12 atoms, 48 k-points): 16 s (bands at 6 k-points) and 40 s (bands at 50 k-points) on 4 vCPUs (Intel Xeon).", "Our DFT code, r²SCAN single point with band energies, 4 runs (12 atoms, 48 k-points): from 8 s (bands at 320 k-points) to 19 s (bands at 243 k-points) on 16 vCPUs, summing to 52 s.", "BoltzTraP2, band interpolation and Boltzmann transport (12 atoms, 6 bands, 393 irreducible k-points): 12 s on 4 vCPUs (Intel Xeon).", "Together these used 18 vCPU-minutes."]}}